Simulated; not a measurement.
{"formula": "TiAg4", "space_group": "I4/m", "property": "Bader charges", "method": {"name": "r²SCAN, with Bader's analysis of the density", "program": "our DFT code", "known_error": "In our tests on over 100 crystals, our DFT code's and VASP's mean charges of an element differed by 0.01 e in the median, and by about 0.3 e at most, in perchlorates, where our DFT code's match a calculation with all the electrons."}, "notes": ["A Bader charge is not an oxidation state: in a salt it's usually smaller, and in an alloy it also counts how the atoms share the space.", "Our own script averages the atoms' charges, and gives any maximum of the density on a bond between two like atoms of a non-metal or metalloid to those atoms.", "Electrons between the atoms, as in an electride, count as an atom's unless the density has a maximum there.", "The remaining notes are on the crystal's structure and ground state.", "r²SCAN can give a metal moments that are too large, or that the real one lacks, and can choose the wrong order."], "caution": "The crystal's structure or ground state is in some doubt; see the notes after the results.", "values": {"mean_charges_e": {"Ti": 1.36, "Ag": -0.34}, "mean_basin_volumes_Å3": {"Ti": 11.5, "Ag": 18.4}}, "structure": {"cell": {"a": 6.495, "c": 4.03}, "sites": [["Ti", "2a", 0, 0, 0], ["Ag", "8h", 0.2021, 0.3973, 0]], "relaxed_in": "r²SCAN", "starting_structure": "a calculated one from the Open Quantum Materials Database"}, "ground_state": {"method": "r²SCAN", "program": "our DFT code", "energy_above_hull_meV_per_atom": 72, "magnetic_order": "antiferromagnetic"}, "notes_on_the_results": {"notes": ["The remaining notes are on the crystal's structure and ground state.", "Learned potentials relaxed some other structures of this formula and put them higher, and DFT didn't calculate them, so one may still be lower."]}, "run_times": {"this_property": ["Our DFT code, r²SCAN single point with Bader charges (10 atoms, 504 k-points, spin-polarised): 26 s on 16 vCPUs (AMD EPYC)."]}}